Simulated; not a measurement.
{"capacitor": "A film of wurtzite GaN (0001), 8 cation planes thick, at the polar bulk's lattice, between Zr-ended ZrB₂(0001) electrodes", "model": "It's a periodic stack at 0 K, which starts as one domain with abrupt, coherent interfaces, though the search may move their outermost anions. One slab of the electrode joins the film's top to the next image's bottom, which shorts the capacitor. The cell's area is 8.8 Å², each plane has 1 of the film's cations, and the electrodes are strained onto it. Unless a change is named, the film starts stoichiometric, in whole bilayers. Polarisation is counted from the flat, layered form's, so it points to the metal-polar face.", "method": "Plane-wave PAW DFT in VASP 6.6.1 at 520 eV, with 16 irreducible k-points, Gaussian smearing of 0.15 eV and no spin. For each face the learned potential PET-MAD proposed structures, from a basin-hopping search of the registry and the outermost atoms' places, at one orientation of the electrode. The whole stack's atoms and its third cell vector were then relaxed in r²SCAN+rVV10, with PET-MAD proposing the steps. Every other method is a single point on that structure. A barrier is the distance from the Fermi level to the film's band edge, extrapolated to its outermost cations along the straight line of the electrostatic potential at its middle's atoms, whose slope is the field. In a polar (001) fluorite that line is fitted with a tail from each face, which falls to 31% a plane, so its field is the one that the middle would have without the faces' distortions. r²SCAN+rVV10's edges are those of a crystal that repeats the film's middle, on a Γ-centred mesh and without spin–orbit coupling. Each other method's edges are those, moved by its difference from r²SCAN+rVV10 in the bulk. r²SCAN+rVV10, PBEsol, LDA and RPBE, whose gaps are too small, are each self-consistent in the whole stack. The values with HSE06's edges keep r²SCAN+rVV10's potential and Fermi level in the stack. The polarisation is the Berry phase of the crystal that repeats the middle, and the displacement field adds the electrons' response to the film's field, by PBEsol's optical permittivity. A layer's offset is null where it lacks a fifth or more of the bulk's anions. A contact is a pair within 1.2 times the sum of its covalent radii, and isn't a bond where anions lie between two metals.", "known_errors": "These ideal interfaces miss our marks against measured ones, which are rough, oxidised and full of defects. Our 52 barriers with HSE06's edges are a mean of 0.6 eV (28%) off, counting three that we couldn't calculate as wholly wrong, and their changes between electrodes 0.47 eV (94%), with 71% of signs right. In GaN the Fermi level always came out too near the valence band, by up to 1.2 eV. In our own tests, HSE06 in the whole stack differed from its edges alone by a mean of 0.15 eV, and by up to 0.7 (25%). An electrode twice as thick moved two stacks' barriers by up to 0.07 eV (3%), and Quantum ESPRESSO matched VASP's PBEsol barriers to a mean of 0.01 eV (under 1%). The barriers' changes on switching also miss our mark. Eight are a mean of 0.7 eV (130%) from measured ones, which is worse than guessing no change. SrRuO₃'s screening length on BaTiO₃ is 2.1 and 3.4 times two measured ones. An electrode twice as thick moved two stacks' changes by 0.05 eV (14 and 10%). Faces of nearly the same energy can have very different barriers, and the search can miss a lower one. Between HfO₂, Hf₀.₅Zr₀.₅O₂ and ZrO₂ on one electrode, beyond the usual shift between those films, 30% of the barriers differed by over 0.25 eV (14% of their mean), and the worst by 2.5 eV, which can reverse the change on switching. So such a difference may come from the face that was found, and not from the film or electrode.", "numerical_checks": "The relaxation took 7 DFT points, and left a largest force of 0.022 eV/Å. A single point with spin ended with no moment over 0.05 µB. A finer k-mesh moves PBEsol's barriers by up to 0.043 eV (2.2% of its gap), and the voltage across the film from 1.381 to 1.446 V (by 5%).", "doubts": ["Some of these results are doubtful; see the notes after them."], "the_film's_bulk": {"lattice": "stress-free", "atoms_in_its_cell": 4, "that_cell's_r²SCAN+rVV10_edges_A": [3.181, 3.181, 5.181], "angles_deg": [90.0, 90.0, 120.0], "gaps_eV": {"r²SCAN+rVV10": 2.32, "PBEsol": 1.91, "LDA": 1.96, "RPBE": 2.01, "TASK": 3.0, "HSE06": 3.25}, "the_polar_phase's_r²SCAN+rVV10_polarisation_across_the_film_uC_per_cm2": 133.9, "its_PBEsol_optical_permittivity": 5.9}, "the_electrodes": {"crystal": "AlB₂-type ZrB₂", "face": "Zr-ended ZrB₂(0001)", "r²SCAN+rVV10_bulk_a_b_c_A": [3.165, 3.165, 3.546], "principal_strains_to_fit_the_film_percent": [0.5, 0.5], "atomic_planes": 7, "atoms_in_its_first_plane": {"Zr": 1}}, "on_switching": {"about": "The downward state is the upward one inverted. Each polarity has its own lowest interfaces, so these include any change in their bonding or registry, which a real electrode may not follow. The effective screening length is ε₀ times the barrier's change over the displacement field's, and is negative where that bonding outweighs the imperfect screening.", "either_electrode": {"electron_barrier_with_the_polarisation_pointing_away_less_towards_it_eV": {"r²SCAN+rVV10": -1.67, "PBEsol": -1.38, "LDA": -1.39, "RPBE": -1.44, "the_methods_agree_in_sign": "yes", "PBEsol_on_a_finer_k-mesh": -1.45}, "r²SCAN+rVV10_effective_screening_length_A": -0.052}}, "polarised_upwards": {"outcome": "It stays polar, with 103% of the bulk's polarisation across its middle.", "between_the_outermost_cation_planes_A": 18.05, "barriers_at_the_bottom_and_top_eV": {"HSE06's edges on r²SCAN+rVV10's line-up": {"for_electrons": [-0.68, 0.99], "for_holes": [3.9, 2.23]}, "r²SCAN+rVV10": {"for_electrons": [-1.05, 0.62], "for_holes": [3.33, 1.66]}, "PBEsol": {"for_electrons": [-1.01, 0.37], "for_holes": [2.89, 1.51]}, "LDA": {"for_electrons": [-0.99, 0.41], "for_holes": [2.92, 1.52]}, "RPBE": {"for_electrons": [-1.0, 0.44], "for_holes": [2.98, 1.54]}, "PBEsol_on_a_finer_k-mesh": {"for_electrons": [-1.06, 0.39], "for_holes": [2.93, 1.49]}}, "upward_field_in_the_film_MV_per_cm": {"r²SCAN+rVV10": 9.2, "PBEsol": 7.6, "LDA": 7.7, "RPBE": 8.0}, "r²SCAN+rVV10_in_the_middle": {"upward_polarisation_of_its_structure_at_no_field_uC_per_cm2": 137.9, "upward_displacement_field_uC_per_cm2": 142.7, "strain_across_the_film_percent": 0.1}, "r²SCAN+rVV10_cation_planes_from_the_bottom": {"height_A": [0.0, 2.6, 5.19, 7.79, 10.38, 12.97, 15.59, 18.05], "cations'_offset_above_their_layer's_anions_A": [0.76, 0.67, 0.66, 0.66, 0.66, 0.66, 0.68, -0.99], "that_offset_in_the_bulk_A": [0.64, 0.64, 0.64, 0.64, 0.64, 0.64, 0.64, 0.64], "states_at_the_Fermi_level_per_eV_and_cation": [0.074, 0.021, 0.01, 0.0038, 0.0014, 0.0012, 0.0034, 0.0044], "cations'_mean_Bader_charge_e": [1.53, 1.61, 1.61, 1.62, 1.62, 1.62, 1.26, 0.88]}, "r²SCAN+rVV10_interfaces": {"bottom": {"outermost_cations_to_the_electrode's_first_plane_A": 2.5, "that_plane's_buckling_A": 0.0, "outermost_non-metals'_heights_beyond_those_cations_A": {"N": [0.76]}, "contacts_from_the_film_to_the_electrode": [{"pair": "N–Zr", "per_nm2": 34.2, "shortest_and_mean_A": [2.53, 2.53]}, {"pair": "Ga–Zr", "per_nm2": 34.2, "shortest_and_mean_A": [3.1, 3.1]}], "Bader_charge_of_the_electrode's_nearer_half_e_per_nm2": 7.05, "outermost_non-metals'_mean_Bader_charges_e": {"N": -1.74}, "search": "Of 192 structures relaxed on PET-MAD, no other was distinct and low enough to try in DFT."}, "top": {"outermost_cations_to_the_electrode's_first_plane_A": 2.55, "that_plane's_buckling_A": 0.0, "outermost_non-metals'_heights_beyond_those_cations_A": {"N": [0.99]}, "contacts_from_the_film_to_the_electrode": [{"pair": "N–Zr", "per_nm2": 34.2, "shortest_and_mean_A": [2.4, 2.41]}, {"pair": "Ga–Zr", "per_nm2": 34.2, "shortest_and_mean_A": [3.13, 3.14]}], "the_film_is_reconstructed_here": "Its last bilayer has flipped over, with N outside its cations, and its outermost cations lie up to 1.8 Å from the bulk's sites.", "Bader_charge_of_the_electrode's_nearer_half_e_per_nm2": 8.97, "outermost_non-metals'_mean_Bader_charges_e": {"N": -1.75}, "search": "Of 192 structures relaxed on PET-MAD, no other was distinct and low enough to try in DFT."}}, "r²SCAN+rVV10_structure": {"formula": "Ga8N8Zr4B6", "cell_A": [[3.181, 0.0, 0.0], [-1.591, 2.755, 0.0], [0.012, 0.0, 33.539]], "atoms_x_y_z_A": "Zr 0.00 1.84 -5.94; B 3.18 0.01 -4.19; B 1.59 0.93 -4.18; Zr 0.00 1.85 -2.50; N 1.58 0.92 -0.76; Ga 3.17 0.00 0.00; N 0.00 0.00 1.93; Ga 1.59 0.92 2.60; N 1.59 0.91 4.53; Ga -1.59 2.75 5.19; N -1.58 2.75 7.13; Ga 1.60 0.91 7.79; N 1.60 0.90 9.72; Ga -1.58 2.74 10.38; N -1.58 2.74 12.31; Ga 1.60 0.90 12.97; N 1.61 0.90 14.90; Ga -1.57 2.74 15.59; Ga -1.58 2.74 18.05; N 1.60 0.91 19.04; Zr 0.01 1.84 20.60; B 0.01 0.00 22.29; B 1.60 0.92 22.32; Zr 0.01 1.84 24.06; B 0.01 0.00 25.83; B 1.60 0.92 25.84"}}, "notes_on_the_results": {"doubts": ["In this stack, in r²SCAN+rVV10 a band edge at a face is past the Fermi level, so carriers have spilled into the film. "]}, "run_times": ["r²SCAN+rVV10 relaxation of the film's bulk crystal in VASP (4 atoms): 376 s on 32 vCPUs (AMD EPYC).", "r²SCAN+rVV10, PBEsol, LDA, RPBE, TASK band edges of the film's bulk crystal in VASP (4 atoms): 32 s on 32 vCPUs (AMD EPYC).", "HSE06 band edges of the film's bulk crystal in VASP (4 atoms): 191 s on 32 vCPUs (AMD EPYC).", "r²SCAN+rVV10 Berry phases and PBEsol optical permittivity of the film's bulk crystal in VASP (4 atoms): 230 s on 32 vCPUs (AMD EPYC).", "r²SCAN+rVV10 relaxation of an electrode's bulk crystal in VASP (3 atoms): 338 s on 16 vCPUs (AMD EPYC).", "search for an interface's structure with the learned potential PET-MAD, 2 runs (18 atoms): 76 to 93 s each on 32 vCPUs (AMD EPYC, Intel Xeon).", "first relaxation of a capacitor with the learned potential PET-MAD (26 atoms): 25 s on 8 vCPUs (Intel Xeon).", "r²SCAN+rVV10 relaxation of a capacitor in VASP, with steps from PET-MAD (26 atoms): 655 s on 32 vCPUs (AMD EPYC).", "r²SCAN+rVV10 single point of a capacitor in VASP, with Bader charges by critic2 (26 atoms): 184 s on 32 vCPUs (Intel Xeon).", "PBEsol, LDA, RPBE single points of a capacitor in VASP (26 atoms): 96 s on 32 vCPUs (AMD EPYC).", "PBEsol single point of a capacitor in VASP (26 atoms): 125 s on 32 vCPUs (AMD EPYC).", "r²SCAN+rVV10 single point of a capacitor with spin in VASP (26 atoms): 436 s on 32 vCPUs (AMD EPYC).", "single points of a capacitor in VASP, with no result: 318 s on 32 vCPUs (Intel Xeon).", "r²SCAN+rVV10 band edges and Berry phase of a crystal that repeats the film's middle in VASP (4 atoms): 39 s on 32 vCPUs (AMD EPYC)."]}